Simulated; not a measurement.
{"series": "the step X–H → H in one of that atom's back bonds, in a cell of charge −1 (X is the site's own atom), at the dangling bonds in a stack of HfSiO₄ on Si(001)", "what_changes": "the site", "about": "These values are gathered from the members' own records, and the series may have further members that aren't given here. A pair of members is compared in the methods that have both. The methods disagree on it if two put it in opposite orders, each by more than any stated margin, and it's otherwise too close to tell if one is within that margin. Signs are counted likewise. A percentage is null where the mean size is within the margin. Agreement between methods doesn't show that they're right.", "quantities": [{"quantity": "the barrier from the start, in eV", "methods_and_checks": ["Plane-wave PAW DFT, with waves that fade out about a cutoff of 510 eV and end at 561, the one k-point (¼, ¼, ¼) and 0.01 eV of Gaussian smearing. A learned potential proposed each route, and r²SCAN and HSE06 each relaxed its ends and its elastic band, unless a member's note says otherwise. The other hybrids are single points on HSE06's path, and the other functionals on r²SCAN's. Each member has its own lowest route, so the partner atoms can differ, as well as what the series changes. A route has a start and an end. Each is this route's own local minimum, with the reactants or the products side by side, and their lowest form can lie well under it. Against 10 measured activation energies of H₂'s reaction with dangling bonds and of the H's loss, with zero-point terms, HSE06 was 0.35 eV off on average (16% of their size). That missed our marks, but beat predicting no change between like cases. The others' mean misses were: HISS 0.36 eV (17%), r²SCAN 0.39 eV (18%). At the Si and Ge of a channel, its barriers counted from H₂ in the gas were on average 0.33 eV too low (21%), and its energies to free an H atom 0.48 eV too high (18%). Some of the measured barriers count from H₂ dissolved in the oxide, which could move that first error by 0.1 eV (6%) either way. Those are all in Si, SiGe, SiC or SiO₂, and no other material's, passivant's or step's energy was checked. "], "members": [{"member": "a dangling bond on Si, backed by three Si, at H126, 0.5 Å into the Si from interface 2, the lower (001) face of Si under HfSiO₄", "note": "The hybrids' values are single points on r²SCAN's path. In HSE06, HISS and r²SCAN throughout the step a carrier stays in the stack's own bands, or on atoms further from the site, so the reacting atoms have another charge than the cell's, and the energies have no correction.", "HSE06": 1.68, "HISS": 1.83, "r²SCAN": 1.58}, {"member": "a dangling bond on Si, backed by two Si and one O, at H108, 0.7 Å into the Si from interface 1, the upper (001) face of Si under HfSiO₄", "note": "In r²SCAN the end lies under 0.03 eV below the top, and so is hardly a minimum. The hybrids' values are single points on r²SCAN's path. In HSE06, HISS and r²SCAN throughout the step a carrier stays in the stack's own bands, or on atoms further from the site, so the reacting atoms have another charge than the cell's, and the energies have no correction.", "HSE06": 2.02, "HISS": 2.22, "r²SCAN": 1.93}], "agreement": {"margin": 0.05, "all methods": {"on_each_member's_sign": {"agree": 2, "disagree": 0}, "on_each_pair's_order": {"agree": 1, "disagree": 0}}, "HISS against HSE06": {"on_each_member's_sign": {"agree": 2, "disagree": 0}, "on_each_pair's_order": {"agree": 1, "disagree": 0}, "mean_difference": 0.175, "mean_absolute_difference_as_percent_of_the_mean_size": 9.5, "mean_absolute_difference_in_changes_between_members_as_percent_of_their_mean_size": 14.7}, "r²SCAN against HSE06": {"on_each_member's_sign": {"agree": 2, "disagree": 0}, "on_each_pair's_order": {"agree": 1, "disagree": 0}, "mean_difference": -0.095, "mean_absolute_difference_as_percent_of_the_mean_size": 5.1, "mean_absolute_difference_in_changes_between_members_as_percent_of_their_mean_size": 2.9}}}, {"quantity": "the reverse barrier, in eV", "methods_and_checks": ["Plane-wave PAW DFT, with waves that fade out about a cutoff of 510 eV and end at 561, the one k-point (¼, ¼, ¼) and 0.01 eV of Gaussian smearing. A learned potential proposed each route, and r²SCAN and HSE06 each relaxed its ends and its elastic band, unless a member's note says otherwise. The other hybrids are single points on HSE06's path, and the other functionals on r²SCAN's. Each member has its own lowest route, so the partner atoms can differ, as well as what the series changes. A route has a start and an end. Each is this route's own local minimum, with the reactants or the products side by side, and their lowest form can lie well under it. Against 10 measured activation energies of H₂'s reaction with dangling bonds and of the H's loss, with zero-point terms, HSE06 was 0.35 eV off on average (16% of their size). That missed our marks, but beat predicting no change between like cases. The others' mean misses were: HISS 0.36 eV (17%), r²SCAN 0.39 eV (18%). At the Si and Ge of a channel, its barriers counted from H₂ in the gas were on average 0.33 eV too low (21%), and its energies to free an H atom 0.48 eV too high (18%). Some of the measured barriers count from H₂ dissolved in the oxide, which could move that first error by 0.1 eV (6%) either way. Those are all in Si, SiGe, SiC or SiO₂, and no other material's, passivant's or step's energy was checked. "], "members": [{"member": "a dangling bond on Si, backed by three Si, at H126, 0.5 Å into the Si from interface 2, the lower (001) face of Si under HfSiO₄", "note": "The hybrids' values are single points on r²SCAN's path. In HSE06, HISS and r²SCAN throughout the step a carrier stays in the stack's own bands, or on atoms further from the site, so the reacting atoms have another charge than the cell's, and the energies have no correction.", "HSE06": 0.15, "HISS": 0.21, "r²SCAN": 0.13}, {"member": "a dangling bond on Si, backed by two Si and one O, at H108, 0.7 Å into the Si from interface 1, the upper (001) face of Si under HfSiO₄", "note": "In r²SCAN the end lies under 0.03 eV below the top, and so is hardly a minimum. The hybrids' values are single points on r²SCAN's path. In HSE06, HISS and r²SCAN throughout the step a carrier stays in the stack's own bands, or on atoms further from the site, so the reacting atoms have another charge than the cell's, and the energies have no correction.", "HSE06": 0.03, "HISS": 0.07, "r²SCAN": 0.02}], "agreement": {"margin": 0.05, "all methods": {"on_each_member's_sign": {"agree": 1, "disagree": 0, "too_close_to_tell": 1}, "on_each_pair's_order": {"agree": 1, "disagree": 0}}, "HISS against HSE06": {"on_each_member's_sign": {"agree": 1, "disagree": 0, "too_close_to_tell": 1}, "on_each_pair's_order": {"agree": 1, "disagree": 0}, "mean_difference": 0.05, "mean_absolute_difference_as_percent_of_the_mean_size": 55.6, "mean_absolute_difference_in_changes_between_members_as_percent_of_their_mean_size": 16.7}, "r²SCAN against HSE06": {"on_each_member's_sign": {"agree": 1, "disagree": 0, "too_close_to_tell": 1}, "on_each_pair's_order": {"agree": 1, "disagree": 0}, "mean_difference": -0.015, "mean_absolute_difference_as_percent_of_the_mean_size": 16.7, "mean_absolute_difference_in_changes_between_members_as_percent_of_their_mean_size": 8.3}}}, {"quantity": "the reaction energy, in eV", "methods_and_checks": ["Plane-wave PAW DFT, with waves that fade out about a cutoff of 510 eV and end at 561, the one k-point (¼, ¼, ¼) and 0.01 eV of Gaussian smearing. A learned potential proposed each route, and r²SCAN and HSE06 each relaxed its ends and its elastic band, unless a member's note says otherwise. The other hybrids are single points on HSE06's path, and the other functionals on r²SCAN's. Each member has its own lowest route, so the partner atoms can differ, as well as what the series changes. A route has a start and an end. Each is this route's own local minimum, with the reactants or the products side by side, and their lowest form can lie well under it. Against 10 measured activation energies of H₂'s reaction with dangling bonds and of the H's loss, with zero-point terms, HSE06 was 0.35 eV off on average (16% of their size). That missed our marks, but beat predicting no change between like cases. The others' mean misses were: HISS 0.36 eV (17%), r²SCAN 0.39 eV (18%). At the Si and Ge of a channel, its barriers counted from H₂ in the gas were on average 0.33 eV too low (21%), and its energies to free an H atom 0.48 eV too high (18%). Some of the measured barriers count from H₂ dissolved in the oxide, which could move that first error by 0.1 eV (6%) either way. Those are all in Si, SiGe, SiC or SiO₂, and no other material's, passivant's or step's energy was checked. "], "members": [{"member": "a dangling bond on Si, backed by three Si, at H126, 0.5 Å into the Si from interface 2, the lower (001) face of Si under HfSiO₄", "note": "The hybrids' values are single points on r²SCAN's path. In HSE06, HISS and r²SCAN throughout the step a carrier stays in the stack's own bands, or on atoms further from the site, so the reacting atoms have another charge than the cell's, and the energies have no correction.", "HSE06": 1.53, "HISS": 1.63, "r²SCAN": 1.46}, {"member": "a dangling bond on Si, backed by two Si and one O, at H108, 0.7 Å into the Si from interface 1, the upper (001) face of Si under HfSiO₄", "note": "In r²SCAN the end lies under 0.03 eV below the top, and so is hardly a minimum. The hybrids' values are single points on r²SCAN's path. In HSE06, HISS and r²SCAN throughout the step a carrier stays in the stack's own bands, or on atoms further from the site, so the reacting atoms have another charge than the cell's, and the energies have no correction.", "HSE06": 1.99, "HISS": 2.15, "r²SCAN": 1.91}], "agreement": {"margin": 0.05, "all methods": {"on_each_member's_sign": {"agree": 2, "disagree": 0}, "on_each_pair's_order": {"agree": 1, "disagree": 0}}, "HISS against HSE06": {"on_each_member's_sign": {"agree": 2, "disagree": 0}, "on_each_pair's_order": {"agree": 1, "disagree": 0}, "mean_difference": 0.13, "mean_absolute_difference_as_percent_of_the_mean_size": 7.4, "mean_absolute_difference_in_changes_between_members_as_percent_of_their_mean_size": 13.0}, "r²SCAN against HSE06": {"on_each_member's_sign": {"agree": 2, "disagree": 0}, "on_each_pair's_order": {"agree": 1, "disagree": 0}, "mean_difference": -0.075, "mean_absolute_difference_as_percent_of_the_mean_size": 4.3, "mean_absolute_difference_in_changes_between_members_as_percent_of_their_mean_size": 2.2}}}]}